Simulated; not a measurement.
{"formula": "SrV2SbO8", "space_group": "C2/m", "property": "relaxed structure and formation energy", "method": {"name": "r²SCAN+U (U = 1 eV on V)", "program": "dft", "known_error": "On oxides and halides with a U in our tests, it missed measured formation enthalpies by 0.03 eV per atom and volumes by 1% on average. Its competing phases and elements may have used any of our builds. Put on one zero, their energies agreed within 0.13 meV per atom in nine of ten, but about one magnetic run in fifty ended in another state."}, "notes": ["A learned potential took the relaxation's first steps, and DFT finished it. No distortion of lower symmetry was looked for, except any that an order of spins or orbitals brings, so the crystal may be unstable against one.", "The values with spin–orbit coupling rest on a further run, with no atom moved. All the others leave it out.", "The hull is built from a list of measured and predicted phases of these elements, in the same method. Most of those were relaxed by a learned potential and then loosely by DFT, which in a few left the potential's cell as it was.", "The energies of the metals with a U, and of O₂, F₂ and Cl₂, each have a shift that is fitted to measured formation enthalpies.", "The states at the Fermi level are averaged over about 0.1 eV.", "A label such as O1 counts that element's sites, in the structure's order.", "The formation energy is relative to fcc Sr (ferromagnetic in r²SCAN, unlike the real metal; the moments lower that metal by about 8 meV per Sr atom), V's fitted energy, rhombohedral Sb and O₂'s fitted energy.", "Our list of phases has no other structure of this formula, so none was compared."], "caution": "Some of these results are doubtful; see the notes after them.", "values": {"formation_energy_eV_per_atom": -2.363, "energy_above_hull_meV_per_atom": 86, "band_gap_eV": 0.0, "states_at_fermi_level_per_eV_per_atom": 0.22, "unenhanced_sommerfeld_coefficient_mJ_per_K2_per_mol_of_atoms": 0.52, "density_g_per_cm3": 4.06, "volume_Å3_per_atom": 14.99, "magnetic_order": "none", "formation_energy_with_spin_orbit_eV_per_atom": -2.36, "band_gap_with_spin_orbit_eV": 0.0, "states_at_fermi_level_with_spin_orbit_per_eV_per_atom": 0.22, "dimensions_of_bonding": 3, "is_polar": false, "nearest_neighbours_Å": {"V–O": 1.65, "Sb–O": 2.02, "Sr–O": 2.57}, "neighbours": {"Sr": "6 O (2 at 2.57 and 4 at 2.58 Å) [4 more O at 3.42 Å]", "V": "4 O (1 at 1.65, 1 at 1.72 and 2 at 1.77 Å) [VO₄ tetrahedron, angles 107 to 115°]", "Sb": "6 O (2 at 2.02 and 4 at 2.06 Å) [SbO₆ octahedron, angles 85 to 95°]", "O1": "1 V at 1.72 Å and 1 Sb at 2.02 Å (V–O–Sb 139°)", "O2": "1 V at 1.65 Å and 1 Sr at 2.57 Å", "O3": "1 V at 1.77 Å, 1 Sb at 2.06 Å (V–O–Sb 133°) and 1 Sr at 2.58 Å"}, "shortest_distances_of_other_pairs_Å": {"V–Sb": 3.51, "Sr–V": 3.66, "Sr–Sb": 3.68}, "lowest_mixture_of_other_formulas": [{"formula": "SrV4O10", "space_group": "P-1", "share_of_atoms": 0.625, "formation_energy_eV_per_atom": -2.612, "structure_is_from": "the Materials Project"}, {"formula": "SrSb2O6", "space_group": "P-31m", "share_of_atoms": 0.375, "formation_energy_eV_per_atom": -2.179, "structure_is_from": "the Materials Project"}], "energy_above_that_mixture_meV_per_atom": 86}, "structure": {"cell": {"a": 8.501, "b": 5.759, "c": 7.354, "beta": 92.59}, "sites": [["Sr", "2a", 0, 0, 0], ["V", "4i", 0.3732, 0, 0.723], ["Sb", "2c", 0, 0, 0.5], ["O", "4i", 0.2358, 0, 0.5433], ["O", "4i", 0.2912, 0, 0.922], ["O", "8j", 0.0164, 0.2412, 0.2953]], "relaxed_in": "r²SCAN+U (U = 1 eV on V)", "before_relaxation": {"source": "a calculated one from the Alexandria database", "space_group": "C2/m", "cell": {"a": 8.796, "b": 5.852, "c": 7.45, "beta": 91.26}, "sites": [["Sr", "2a", 0, 0, 0], ["V", "4i", 0.3661, 0, 0.7224], ["Sb", "2c", 0, 0, 0.5], ["O", "4i", 0.2328, 0, 0.5456], ["O", "4i", 0.2821, 0, 0.9226], ["O", "8j", 0.0233, 0.2422, 0.293]]}}, "notes_on_the_results": {"notes": ["Through its 6 O, Sr shares edges with 2 Sb, and corners with 6 V. Through its 4 O, V shares corners with 3 Sr and 3 Sb. Through its 6 O, Sb shares edges with 2 Sr, and corners with 6 V.", "No lower state came from starting with parallel or opposed spins.", "Occupations of the d shells' natural orbitals, out of 1 for each spin, with U = 1 eV on V: V, 0.35 × 2, 0.33, 0.31, 0.28 in both spins.", "Its Fermi level lies about 0.3 eV above a gap of about 3.0 eV, with 1 electron between them for every 12 atoms.", "The crystal comes out as a metal with its U, which suits insulators: a U favours moments, and an order of charges or orbitals that would open a gap can be missed."]}, "run_times": {"relaxation_and_ground_state": ["The learned potential PET-OMat, first guess at the structure, which DFT may not use (12 atoms): 10 s on 4 vCPUs (AMD EPYC).", "r²SCAN+U single point, 6 runs (12 atoms): from 10 s (100 k-points, light settings) to 23 s (100 k-points, spin-polarised, light settings) on 4 vCPUs (AMD EPYC), summing to 90 s.", "r²SCAN+U single point, 5 runs: from 9 s (24 atoms, 50 k-points, spin-polarised, light settings) to 12 s (12 atoms, 480 k-points) on 16 vCPUs (AMD EPYC), summing to 54 s.", "r²SCAN+U relaxation (12 atoms, 196 k-points, 8 steps): 20 s on 16 vCPUs (AMD EPYC).", "r²SCAN+U single point with band energies (12 atoms, 480 k-points, bands at 320 k-points): 20 s on 16 vCPUs (AMD EPYC).", "r²SCAN+U single point with density of states (12 atoms, 108 k-points, 864-point k-mesh for the density of states): 10 s on 16 vCPUs (AMD EPYC).", "r²SCAN+U+SOC single point with density of states (12 atoms, 108 k-points, 864-point k-mesh for the density of states): 30 s on 16 vCPUs (AMD EPYC).", "Together these used 42 vCPU-minutes."]}}